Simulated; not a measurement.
{"material": "amorphous Ga₇₇Al₂₃ oxide", "family": "amorphous oxide semiconductors", "design": {"base": "Ga", "second": "Al", "second_percent": 23, "third": null, "third_percent": 0, "fourth": null, "fourth_percent": 0}, "nominal_atomic_percent": {"Al": 9.2, "Ga": 30.8, "O": 60.0}, "method": "One cell of this glass, which learned potentials quenched from the melt and DFT then relaxed. One cell's values scatter about the glass's. Springs kept the hot anions from pairing. So fast a quench leaves more disorder than a real glass has, and the composition may really crystallise or unmix. VASP then calculated the cells in r²SCAN+rVV10 at one k-point, without spin. A cell counts as relaxed if no force is over 0.15 eV/Å. A learned potential proposes how the ions follow a strain or a field, and directions in which it slides are pinned. That can leave one cell's modulus a fifth too high. The moduli are Voigt's averages, an upper bound. Neighbours are counted within 1.32 times the cation's usual distance to its three nearest anions, and their means are over the cations. The mean bond length averages each kind of bond's median. The formation energy is from the elements' crystals and molecules, whose runs had their own cutoff and k-meshes, with no correction. The electrons' responses are plain r²SCAN's. The spectrum is of independent electrons on a finer mesh, with the empty bands raised by HSE06's shift. Tauc's line is fitted where α is 30,000 to 200,000 per cm, and no gap is given where it ends well below the cells' lowest transitions. The index is at 633 nm, from ε∞ in a finite field, with that spectrum's dispersion.", "check_against_measurements": {"summary": "Against measurements on dense films and bulk glasses of oxides and oxynitrides, this method's mean error, and its root-mean-square error in a change, were: density 1% low and 5% (45 cases); Young's modulus 18% low and 21% (29 cases); index 1% high and 3% (34 cases); dielectric constant κ 3% low and 37% (76 cases); Tauc gap 13% low and 23% (31 cases, and 1 with no value). Over amorphous materials of all sorts, they were 1% high and 2% for 50 bond lengths, and 1% high and 13% for 53 coordination numbers. No formation energy or thermal conductivity was compared.", "properties": {"density": {"bar": "met", "least_change_taken_as_resolved": "12%"}, "Young's modulus": {"bar": "missed, with an error in a change of 21% (23% among films), against a bar of 11% and 64% for predicting no change", "least_change_taken_as_resolved": "26%"}, "refractive index": {"bar": "missed, with an error in a change of 4.1% among films, against a bar of 3.5% and 19% for predicting no change", "least_change_taken_as_resolved": "7%"}, "dielectric constant κ": {"bar": "missed, with an error in a change of 37% (45% among films), against a bar of 15% and 90% for predicting no change", "least_change_taken_as_resolved": "57%"}, "mean bond length": {"bar": "missed, with an error in a change of 2.7% among films, against a bar of 2% and 22% for predicting no change", "least_change_taken_as_resolved": "4%"}, "mean coordination number": {"bar": "missed, with an error in a change of 13% (15% among films), against a bar of 10% and 69% for predicting no change", "least_change_taken_as_resolved": "17%"}}}, "atoms_in_the_cell": {"Al": 9, "Ga": 31, "O": 60}, "density_g_per_cm3": 4.868, "youngs_modulus_gpa": 136.528, "mean_coordination": 4.7, "mean_bond_length_angstrom": 1.884, "formation_energy_ev_per_atom": -2.291, "static_dielectric_constant": 10.581, "refractive_index": 1.842, "bulk_modulus_gpa": 103.219, "shear_modulus_gpa": 53.35, "electronic_dielectric_constant": 3.31, "hse06_gap_between_levels_at_gamma_ev": 3.915, "failures": [], "structure_from_the_learned_potential": {"cubic_cell_side_angstrom": 10.532, "positions_angstrom": {"Al": [[3.702, 8.609, 3.853], [6.896, 0.995, 10.383], [6.618, 6.368, 9.562], [2.54, 2.958, 4.018], [4.421, 5.599, 4.967], [0.835, 1.538, 8.327], [2.813, 3.534, 6.65], [1.11, 4.526, 8.707], [10.202, 0.197, 10.293]], "Ga": [[5.18, 1.363, 7.474], [4.257, 7.536, 6.816], [7.393, 1.788, 4.684], [5.251, 6.095, 2.011], [10.354, 9.13, 7.27], [5.462, 9.105, 9.028], [2.951, 6.948, 9.421], [0.567, 8.155, 4.095], [6.004, 4.414, 7.418], [4.82, 2.607, 1.727], [7.974, 2.108, 1.985], [0.006, 4.944, 3.702], [0.286, 3.353, 1.363], [4.432, 0.731, 4.429], [8.325, 0.817, 7.613], [10.002, 0.229, 2.918], [1.962, 9.258, 1.417], [8.792, 3.523, 9.448], [3.249, 0.743, 10.021], [8.51, 5.936, 1.247], [9.237, 6.057, 8.236], [1.25, 6.729, 6.451], [8.653, 3.673, 6.481], [4.19, 4.182, 10.052], [0.192, 7.692, 10.177], [1.65, 0.249, 5.479], [7.412, 4.906, 4.136], [7.359, 8.078, 6.808], [5.247, 9.38, 1.655], [7.892, 8.098, 3.544], [7.941, 8.796, 0.451]], "O": [[1.303, 3.662, 2.979], [7.433, 6.399, 7.722], [1.401, 0.828, 9.842], [5.625, 4.9, 9.202], [0.827, 6.372, 4.516], [4.722, 7.429, 9.511], [7.219, 3.165, 3.347], [6.654, 6.247, 0.865], [1.802, 5.057, 7.01], [8.221, 0.765, 3.362], [0.267, 9.954, 1.291], [6.695, 0.867, 8.515], [3.284, 4.285, 4.95], [2.684, 5.109, 9.621], [6.186, 1.421, 1.545], [8.416, 0.016, 0.158], [4.884, 5.771, 6.663], [0.907, 0.688, 3.889], [2.431, 2.078, 5.564], [10.348, 9.208, 9.188], [8.525, 9.581, 7.045], [4.941, 9.856, 3.388], [0.711, 0.33, 7.066], [9.86, 1.821, 1.667], [7.741, 2.622, 0.147], [3.446, 10.205, 0.992], [4.396, 7.716, 2.225], [8.378, 5.394, 9.888], [10.02, 7.233, 7.006], [1.831, 2.913, 8.071], [3.756, 7.273, 5.004], [5.6, 8.731, 7.209], [7.175, 8.132, 9.471], [3.874, 2.086, 3.229], [7.05, 8.792, 2.05], [5.789, 1.228, 5.597], [0.182, 3.583, 10.085], [8.617, 1.812, 6.075], [2.061, 8.59, 3.11], [0.379, 6.187, 9.187], [9.879, 4.848, 1.934], [7.059, 7.778, 5.078], [9.327, 7.582, 0.821], [4.528, 4.441, 1.382], [9.566, 8.925, 3.546], [1.938, 7.837, 0.194], [6.915, 4.168, 5.771], [7.541, 3.361, 8.026], [5.795, 10.068, 0.013], [9.635, 1.413, 8.837], [5.61, 5.482, 3.707], [4.024, 2.37, 10.517], [9.254, 4.361, 4.833], [4.114, 0.168, 8.468], [3.316, 10.01, 5.186], [8.202, 6.275, 3.119], [9.865, 4.303, 7.792], [1.02, 8.734, 5.785], [4.508, 3.096, 7.382], [2.612, 7.557, 7.668]]}}, "structure_relaxed_by_dft": {"cubic_cell_side_angstrom": 10.47, "positions_angstrom": {"Al": [[3.698, 8.517, 3.838], [6.811, 0.991, 10.323], [6.546, 6.341, 9.483], [2.332, 2.616, 3.999], [4.248, 5.451, 4.885], [0.807, 1.561, 8.323], [2.837, 3.474, 6.597], [1.128, 4.518, 8.622], [10.123, 0.319, 10.38]], "Ga": [[5.115, 1.35, 7.428], [4.223, 7.459, 6.705], [7.306, 1.961, 4.685], [5.183, 6.079, 1.98], [10.261, 9.112, 7.281], [5.398, 9.052, 8.924], [2.941, 6.887, 9.347], [0.533, 8.102, 4.059], [6.0, 4.39, 7.346], [4.824, 2.596, 1.787], [7.931, 2.097, 1.946], [0.011, 4.897, 3.647], [0.335, 3.335, 1.307], [4.384, 0.699, 4.491], [8.252, 0.86, 7.569], [10.047, 0.334, 2.953], [2.0, 9.19, 1.416], [8.754, 3.475, 9.387], [3.232, 0.748, 9.966], [8.446, 5.904, 1.222], [9.175, 6.025, 8.194], [1.244, 6.702, 6.416], [8.66, 3.647, 6.425], [4.189, 4.116, 9.967], [0.203, 7.689, 10.125], [1.701, 0.145, 5.539], [7.325, 4.935, 4.091], [7.327, 8.017, 6.786], [5.228, 9.408, 1.679], [7.85, 8.106, 3.529], [7.883, 8.754, 0.411]], "O": [[1.274, 3.593, 2.939], [7.349, 6.28, 7.629], [1.383, 0.895, 9.852], [5.62, 4.851, 9.139], [0.787, 6.336, 4.49], [4.729, 7.347, 9.419], [7.085, 3.227, 3.205], [6.599, 6.257, 0.844], [1.837, 5.037, 6.951], [8.295, 0.94, 3.401], [0.302, 9.891, 1.36], [6.622, 0.876, 8.478], [3.138, 4.107, 4.863], [2.675, 5.054, 9.562], [6.142, 1.328, 1.571], [8.341, 0.049, 0.179], [4.817, 5.668, 6.552], [1.046, 0.959, 3.936], [2.658, 1.874, 5.638], [10.282, 9.233, 9.194], [8.444, 9.549, 7.017], [4.951, 9.771, 3.444], [0.679, 0.358, 7.068], [9.866, 1.747, 1.478], [7.637, 2.631, 0.148], [3.455, 10.187, 1.019], [4.337, 7.704, 2.2], [8.333, 5.359, 9.819], [9.932, 7.221, 6.965], [1.82, 2.896, 7.99], [3.616, 7.134, 4.934], [5.556, 8.669, 7.108], [7.181, 8.074, 9.323], [3.798, 1.972, 3.194], [7.019, 8.786, 2.037], [5.779, 1.22, 5.602], [0.21, 3.591, 9.982], [8.624, 1.799, 6.019], [2.041, 8.607, 3.139], [0.412, 6.19, 9.111], [9.776, 4.764, 1.899], [7.054, 7.65, 5.055], [9.279, 7.551, 0.836], [4.493, 4.412, 1.367], [9.509, 8.999, 3.596], [1.964, 7.786, 0.198], [6.853, 3.989, 5.656], [7.529, 3.33, 7.947], [5.776, 9.961, 10.455], [9.546, 1.484, 8.823], [5.515, 5.468, 3.691], [4.098, 2.32, 10.445], [9.175, 4.34, 4.769], [4.048, 0.124, 8.402], [3.346, 9.806, 5.234], [8.169, 6.281, 3.085], [9.852, 4.308, 7.715], [0.965, 8.738, 5.746], [4.487, 3.093, 7.391], [2.594, 7.546, 7.611]]}}, "run_times": ["melt and quench on the learned potential PET-MAD-S 1.6 (with VASP's single points, to correct its pressure), 6 runs (100 atoms): 2,594 to 3,141 s each on 16 vCPUs (AMD EPYC).", "r²SCAN+rVV10 relaxation in VASP, 6 runs (100 atoms): 438 to 1,403 s each on 16 vCPUs (AMD EPYC, Intel Xeon).", "r²SCAN response to a field in VASP, 4 runs (100 atoms): 1,114 to 2,922 s each on 16 vCPUs (AMD EPYC, Intel Xeon).", "r²SCAN+rVV10 force constants in VASP, 4 runs (100 atoms): 826 to 1,383 s each on 16 vCPUs (AMD EPYC, Intel Xeon).", "r²SCAN+rVV10 elastic constants in VASP, 6 runs (100 atoms): 1,164 to 2,148 s each on 16 vCPUs (AMD EPYC, Intel Xeon).", "HSE06 levels in VASP, 4 runs (100 atoms): 226 to 385 s each on 16 vCPUs (AMD EPYC, Intel Xeon).", "r²SCAN optical spectrum in VASP, 4 runs (100 atoms): 894 to 3,023 s each on 16 vCPUs (AMD EPYC, Intel Xeon)."]}